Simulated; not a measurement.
{"formula": "CePu2PN5", "space_group": "I4/mcm", "property": "electric field gradients and quadrupole couplings", "method": {"name": "r²SCAN", "program": "dft", "known_error": "These runs use the DFT code's usual PAW data, as the ground state did."}, "notes": ["The gradients are for atoms at rest. Vzz is the tensor's principal value of largest size. A coupling is the size of eQVzz/h, for the isotope's tabulated quadrupole moment Q (Stone, IAEA, INDC(NDS)-0833, 2021). A site's number counts its element's sites in the structure's order.", "Spin–orbit coupling is left out, which can move the gradients at and beside Ce and Pu. In our tests it moved some heavy elements' by next to nothing, and Bi's in Bi₂Se₃ by over half.", "The gradients are those of the magnetic state, whose order, uneven filling of the orbitals or slight distortion can give a site a gradient or an asymmetry that the structure's symmetry forbids. Where it makes a site's atoms differ, the largest is given. An NQR line leaves out the hyperfine field of that order, which would split it.", "The remaining notes are on the crystal's structure and ground state.", "r²SCAN leaves the 4f electron of trivalent Ce at the Fermi level, which can make an insulator a metal. A partly filled 4f shell has several states in r²SCAN, and a calculation can end in one that is up to 0.1 eV per atom above the lowest.", "A partly filled 5f shell has several states in r²SCAN, and a calculation can end in one that is up to 0.1 eV per atom above the lowest, with another gap and another ranking of the magnetic orders. In our tests, r²SCAN's volumes for metals with moments on plutonium ran from 6% too small to 10% too large.", "The ground state's moments on plutonium are the spins alone, without the orbital moments that spin–orbit coupling brings. The real moments on plutonium, and their order, may be quite different, and in many such metals they vanish.", "DFT can miss strong correlation in the 5f bands of plutonium, so the real states at the Fermi level may be quite different.", "r²SCAN can give a metal moments that are too large, or that the real one lacks, and can choose the wrong order."], "caution": "Some of these results are doubtful; see the notes after them.", "values": {"sites": {"Ce": {"Vzz_1e21_V_per_m2": null}, "Pu": {"Vzz_1e21_V_per_m2": null}, "P": {"Vzz_1e21_V_per_m2": -1.46, "asymmetry": 0.0}, "N1": {"Vzz_1e21_V_per_m2": 0.87, "asymmetry": 0.0, "Vzz_axis": "along c (towards a neighbouring Ce)", "isotope": "14N", "quadrupole_coupling_size_MHz": 0.429, "highest_NQR_line_MHz": 0.322}, "N2": {"Vzz_1e21_V_per_m2": -1.81, "asymmetry": 0.47, "Vzz_axis": "at 76° to its shortest bond (to P)", "isotope": "14N", "quadrupole_coupling_size_MHz": 0.895, "highest_NQR_line_MHz": 0.776}}}, "structure": {"cell": {"a": 6.579, "c": 10.764}, "sites": [["Ce", "4a", 0, 0, 0.25], ["Pu", "8h", 0.18, 0.68, 0], ["P", "4b", 0, 0.5, 0.25], ["N", "4c", 0, 0, 0], ["N", "16l", 0.1367, 0.6367, 0.3475]], "relaxed_in": "r²SCAN", "starting_structure": "a calculated one from the Alexandria database"}, "ground_state": {"method": "r²SCAN", "program": "dft", "energy_above_hull_meV_per_atom": 0, "magnetic_order": "ferromagnetic"}, "notes_on_the_results": {"notes": ["In 10²¹ V/m², Vzz comes out as −6.85 (asymmetry 0.00) at Ce and −17.4 (asymmetry 0.90) at Pu. That isn't given as a value, since the f shell may be partly filled, and this calculation can't be relied on for which of its orbitals are filled.", "By Löwdin's projections in the DFT code, N1's p orbital along the axis of Vzz holds 1.33 electrons, and the two across it 1.35 each on average; N2's p orbital along the axis of Vzz holds 1.47 electrons, and the two across it 1.39 each on average. These counts move charge from anions to cations, so they compare only between sites with like neighbours, and to about 0.03 electron. In our tests an imbalance of under 0.2 electron followed the gradient poorly.", "At P, a coarser mesh of k-points may change the gradient by up to a quarter, or by 0.04 × 10²¹ V/m² where it is small.", "Where the asymmetry is near 1, Vzz's sign and axis say little."]}, "run_times": {"this_property": ["r²SCAN single point with electric field gradients, 2 runs (18 atoms, 800 k-points, spin-polarised): 4.3 to 11 min each on 4 vCPUs (Intel Xeon).", "r²SCAN search for the lowest filling of the orbitals with electric field gradients (18 atoms, 800 k-points, spin-polarised): 26 min on 4 vCPUs (Intel Xeon).", "r²SCAN single point with electric field gradients on a coarser k-mesh as a check, 2 runs (18 atoms, 432 k-points, spin-polarised): 1.9 to 2.0 min each on 4 vCPUs (Intel Xeon).", "r²SCAN search for the lowest filling of the orbitals with electric field gradients on a coarser k-mesh as a check (18 atoms, 432 k-points, spin-polarised): 10 min on 4 vCPUs (Intel Xeon).", "r²SCAN single point (18 atoms, 432 k-points, spin-polarised): 93 s on 16 vCPUs (Intel Xeon).", "Together these used 4.1 vCPU-hours."]}}